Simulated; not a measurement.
{"formula": "Zr4CoPd", "space_group": "P4/mcc", "property": "relaxed structure and formation energy", "method": {"name": "r²SCAN", "program": "dft", "known_error": "On alloys and other crystals with few anions or none in our tests, it missed measured formation enthalpies by 0.05 eV per atom and volumes by 1.5% on average. Its competing phases and elements may have used any of our builds. Put on one zero, their energies agreed within 0.13 meV per atom in nine of ten, but about one magnetic run in fifty ended in another state."}, "notes": ["A learned potential took the relaxation's first steps, and DFT finished it. No distortion of lower symmetry was looked for, except any that an order of spins or orbitals brings, so the crystal may be unstable against one.", "The hull is built from a list of measured and predicted phases of these elements, in the same method. Most of those were relaxed by a learned potential and then loosely by DFT, which in a few left the potential's cell as it was.", "In our tests the cohesive energies of 22 transition metals missed by 0.4 eV per atom on average, and a compound carries its elements' errors in proportion.", "The states at the Fermi level are averaged over about 0.1 eV.", "The formation energy is relative to ω-Zr (lower in r²SCAN than its usual form), ferromagnetic fcc Co (lower in r²SCAN than its usual form) and fcc Pd (ferromagnetic in r²SCAN, unlike the real metal; the moments lower that metal by about 10 meV per Pd atom).", "Our list of phases has no other structure of this formula, so none was compared.", "r²SCAN puts the magnetic metals Cr, Fe and Co too low in energy beside many of their compounds, so one that has been made can seem unstable, most of all where that element is among its competing phases. In our tests, the formation energies of CoSb, Co₂P, Zr₂Co, HfCo₂, FeGe, FeSi and Cr₃Si lay about 0.1 to 0.2 eV per atom above measured ones, but those of Pt's alloys with Cr or Fe (CrPt₃, FePt, FePt₃ and Fe₃Pt) lay about as far below."], "structure": {"cell": {"a": 6.5, "c": 5.456}, "sites": [["Zr", "8m", 0.1524, 0.3229, 0], ["Co", "2a", 0, 0, 0.25], ["Pd", "2c", 0.5, 0.5, 0.25]], "relaxed_in": "r²SCAN", "before_relaxation": {"source": "a calculated one from the Alexandria database", "space_group": "P4/mcc", "cell": {"a": 6.539, "c": 5.454}, "sites": [["Zr", "8m", 0.1522, 0.3242, 0], ["Co", "2a", 0, 0, 0.25], ["Pd", "2c", 0.5, 0.5, 0.25]]}}, "values": {"formation_energy_eV_per_atom": -0.332, "energy_above_hull_meV_per_atom": 19, "cohesive_energy_eV_per_atom": 5.6, "band_gap_eV": 0.0, "states_at_fermi_level_per_eV_per_atom": 1.07, "unenhanced_sommerfeld_coefficient_mJ_per_K2_per_mol_of_atoms": 2.53, "density_g_per_cm3": 7.64, "volume_Å3_per_atom": 19.21, "magnetic_order": "none", "dimensions_of_bonding": 3, "is_polar": false, "nearest_neighbours_Å": {"Zr–Co": 2.69, "Pd–Pd": 2.73}, "neighbours": {"Zr": "2 Co at 2.69 Å, 2 Pd at 2.88 Å and 11 Zr at 3.04 to 3.59 Å", "Co": "8 Zr at 2.69 Å and 2 Co at 2.73 Å", "Pd": "2 Pd at 2.73 Å and 8 Zr at 2.88 Å"}, "lowest_mixture_of_other_formulas": [{"formula": "Zr2Pd", "space_group": "I4/mmm", "share_of_atoms": 0.5, "formation_energy_eV_per_atom": -0.49, "structure_is_from": "the Materials Project"}, {"formula": "ZrCo", "space_group": "Pm-3m", "share_of_atoms": 0.333, "formation_energy_eV_per_atom": -0.318, "structure_is_from": "the Materials Project"}, {"formula": "Zr", "share_of_atoms": 0.167}], "energy_above_that_mixture_meV_per_atom": 19}, "notes_on_the_results": {"notes": ["The relaxed crystal is itself among the listed phases, one from Alexandria.", "No state is clearly lower than this one, of those found from ten collinear starts."]}, "run_times": {"relaxation_and_ground_state": ["The learned potential PET-OMat, first guess at the structure, which DFT may not use (12 atoms): 10 s on 4 vCPUs (AMD EPYC).", "r²SCAN single point, 10 runs (12 atoms): from 10 s (180 k-points, light settings) to 37 s (180 k-points, spin-polarised, light settings) on 4 vCPUs (AMD EPYC), summing to 3.4 min.", "r²SCAN single point, 8 runs (24 atoms, spin-polarised): from 23 s (90 k-points, light settings) to 85 s (192 k-points) on 16 vCPUs (AMD EPYC), summing to 5.6 min.", "r²SCAN relaxation (12 atoms, 160 k-points, 5 steps): 10 s on 16 vCPUs (AMD EPYC).", "r²SCAN single point with band energies (12 atoms, 180 k-points, bands at 100 k-points): 11 s on 16 vCPUs (AMD EPYC).", "Together these used 1.8 vCPU-hours."]}}